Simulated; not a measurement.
{"formula": "KBaAmO4", "space_group": "I4mm", "property": "band gap", "method": {"name": "HSE06, without phonons or spin–orbit coupling", "program": "our DFT code", "known_error": "We have no test on such magnets, and in our tests on four magnetic dioxides of actinides HSE06 missed the measured gap by 0.3 eV on average."}, "notes": ["Whether the gap is direct is judged in the zone of the magnetic cell, which is twice as large as the crystal's primitive cell and folds its bands.", "With americium this gap may depend on the code: in our one test, of its diiodide, VASP's was 0.4 eV narrower than our DFT code's.", "Spin–orbit coupling, which is left out, splits a partly filled f shell, and may change this gap markedly.", "The remaining notes are on the crystal's structure and ground state.", "Nearly all the compounds of Am from which the hull is built are copies of like elements' compounds, so a missing competing phase is likelier than usual.", "A partly filled 5f shell has several states in r²SCAN, and a calculation can end in one that is up to 0.1 eV per atom above the lowest, with another gap and another ranking of the magnetic orders. In our tests against measurement, r²SCAN bound trivalent americium too weakly, by about 0.8 eV for each Am atom, and tetravalent by 0.4. So it can make americium divalent where it really isn't.", "r²SCAN puts the filled 5f levels of americium too high and the empty ones too low, so the real gap may be much wider than r²SCAN's, as it was by 1.5 to 2 eV in our tests of three dioxides.", "r²SCAN can choose the wrong magnetic order, or give one to a crystal that really has none."], "caution": "The crystal's structure or ground state is in some doubt; see the notes after the results.", "values": {"band_gap_eV": 3.1, "gap_type": "indirect, but nearly direct", "least_direct_gap_eV": 3.11, "band_gap_with_spin_orbit_eV": null}, "structure": {"cell": {"a": 4.337, "c": 13.181}, "sites": [["K", "2a", 0, 0, 0], ["Ba", "2a", 0, 0, 0.2938], ["Am", "2a", 0, 0, 0.6428], ["O", "2a", 0, 0, 0.4901], ["O", "2a", 0, 0, 0.7981], ["O", "4b", 0, 0.5, 0.153]], "relaxed_in": "r²SCAN", "starting_structure": "a guess, made by putting other elements into another crystal's structure, with its cell estimated from like compounds, by learned potentials and a fit to DFT's volumes"}, "ground_state": {"method": "r²SCAN", "program": "our DFT code", "energy_above_hull_meV_per_atom": 0, "band_gap_eV": 1.3, "band_gap_with_spin_orbit_eV": 1.05, "magnetic_order": "antiferromagnetic"}, "notes_on_the_results": {"notes": ["HSE06 with spin–orbit coupling isn't set up here for magnets. The change that the coupling makes in r²SCAN would leave a gap of 2.85 eV, but what it does to this partly filled shell there needn't hold in HSE06.", "The remaining notes are on the crystal's structure and ground state.", "One compound that might be among its lowest competing phases, Ba₁₇Am₁₁O₄₂ (structure by analogy, space group P-1, with 70 atoms in its primitive cell), went uncalculated, so the energy above the hull may be too low.", "The ground state's moments on americium are the spins alone, without the orbital moments that spin–orbit coupling brings. The real moments on americium, and their order, may be quite different, or they may vanish."]}, "run_times": {"this_property": ["Our DFT code, HSE06 single point with band energies (14 atoms, 36 k-points, bands at 6 k-points, spin-polarised): 3.6 min on 16 vCPUs (Intel Xeon).", "Our DFT code, PBEsol+U single point, 2 runs (14 atoms, 3×3×3 k-mesh, spin-polarised): 19 to 27 s each on 4 vCPUs (Intel Xeon).", "Our DFT code, PBEsol+U search for the lowest filling of the orbitals (14 atoms, 3×3×3 k-mesh, spin-polarised, light settings): 19 s on 4 vCPUs (Intel Xeon).", "Our DFT code, HSE06 single point (14 atoms, 36 k-points, spin-polarised): 1.9 min on 16 vCPUs (Intel Xeon).", "Together these used 94 vCPU-minutes."]}}